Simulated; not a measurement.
{"formula": "NaGdRe4O16·4H2O", "space_group": "P-4n2", "property": "relaxed structure and formation energy", "method": {"name": "r²SCAN", "program": "dft", "known_error": "On oxides and halides in our tests, it missed measured formation enthalpies by 0.07 eV per atom and volumes by 1% on average. Its competing phases and elements may have used any of our builds. Put on one zero, their energies agreed within 0.13 meV per atom in nine of ten, but about one magnetic run in fifty ended in another state."}, "notes": ["The values with spin–orbit coupling rest on a further run, with no atom moved and the spins started along c. All the others leave it out.", "The hull is built from a list of measured and predicted phases of these elements, in the same method. Most of those were relaxed by a learned potential and then loosely by DFT, which in a few left the potential's cell as it was.", "In our tests the cohesive energies of 22 transition metals missed by 0.4 eV per atom on average, and a compound carries its elements' errors in proportion.", "The formation energy leaves out zero-point energy, which matters with so much hydrogen.", "A label such as O1 counts that element's sites, in the structure's order.", "Our list of phases has no other structure of this formula, so none was compared.", "The gap in r²SCAN is typically 20 to 30% too narrow, by our tests.", "r²SCAN can choose the wrong magnetic order, or give one to a crystal that really has none."], "caution": "Some of these results are doubtful; see the notes after them.", "values": {"formation_energy_eV_per_atom": -1.72, "energy_above_hull_meV_per_atom": 4, "cohesive_energy_eV_per_atom": 4.98, "band_gap_eV": 4.66, "gap_is_direct": false, "least_direct_gap_eV": 4.71, "density_g_per_cm3": 4.67, "volume_Å3_per_atom": 13.12, "magnetic_order": "ferromagnetic", "kind_of_order_is_decided_in_this_method": false, "net_moment_μB_per_formula_unit": 7.0, "formation_energy_with_spin_orbit_eV_per_atom": -1.712, "band_gap_with_spin_orbit_eV": 4.63, "dimensions_of_bonding": 3, "is_polar": false, "nearest_neighbours_Å": {"O–H": 0.97, "Re–O": 1.72, "Gd–O": 2.39, "Na–O": 2.42}, "neighbours": {"Na": "8 O (4 at 2.42 and 4 at 2.66 Å) [distorted NaO₈ triangular dodecahedron]", "Gd": "8 O (4 at 2.39 and 4 at 2.41 Å) [GdO₈ square antiprism]", "Re": "4 O (2 at 1.72, 1 at 1.73 and 1 at 1.75 Å) [ReO₄ tetrahedron]", "O1 and O2": "1 Re at 1.72 to 1.73 Å and 1 Na at 2.42 to 2.66 Å", "O3": "2 H at 0.97 and 0.98 Å (107° apart) and 1 Gd at 2.39 Å", "O4": "1 Re at 1.75 Å and 1 Gd at 2.41 Å", "O5": "1 Re at 1.72 Å", "H1 and H2": "1 O at 0.97 to 0.98 Å, facing 1 O at 1.75 to 1.91 Å (O–H···O 154 to 175°)"}, "shortest_distances_of_other_pairs_Å": {"Na–Re": 3.83, "Gd–Re": 3.96}, "lowest_mixture_of_other_formulas": [{"formula": "GdRe3O12", "space_group": "P6_3/m", "share_of_atoms": 0.471, "formation_energy_eV_per_atom": -2.137, "structure_is_by_analogy": true}, {"formula": "H2O", "space_group": "Cmc2_1", "share_of_atoms": 0.353, "formation_energy_eV_per_atom": -1.045, "structure_is_from": "the Materials Project"}, {"formula": "NaReO4", "space_group": "I4_1/a", "share_of_atoms": 0.176, "formation_energy_eV_per_atom": -1.983, "structure_is_from": "the Materials Project"}], "energy_above_that_mixture_meV_per_atom": 4}, "measured": ["Measured at an unlisted temperature: a = 12.483 Å and c = 5.728 Å (Acta Crystallographica B 38, 1070, 1982; COD 2107177). The relaxed volume is 0.1% smaller. In the measured cell, the relaxed fractional coordinates put the farthest atom 0.43 Å from its measured place. One Gd atom's 8 nearest O in the measured crystal lie at a mean of 2.61 Å, and in the relaxed one the same atoms lie at a mean of 2.40 Å. Either the calculation or the measurement may be at fault, since published coordinates are often much less sure than the cell.", "Measured: volume 13.13 Å³/atom (diffraction)."], "structure": {"cell": {"a": 12.476, "c": 5.731}, "sites": [["Na", "2a", 0, 0, 0], ["Gd", "2c", 0, 0.5, 0.25], ["Re", "8i", 0.0918, 0.2098, 0.4445], ["O", "8i", 0.0225, 0.141, 0.6562], ["O", "8i", 0.0511, 0.1699, 0.1696], ["O", "8i", 0.0591, 0.6463, 1.014], ["O", "8i", 0.0631, 0.3463, 0.4656], ["O", "8i", 0.1913, 0.7726, 0.5168], ["H", "8i", 0.0225, 0.7151, 0.0175], ["H", "8i", 0.1352, 0.6618, -0.0074]], "relaxed_in": "r²SCAN", "before_relaxation": {"source": "a measured one from the Crystallography Open Database", "space_group": "P-4n2", "cell": {"a": 12.483, "c": 5.728}, "sites": [["Na", "2a", 0, 0, 0], ["Gd", "2c", 0, 0.5, 0.25], ["Re", "8i", 0.0921, 0.2142, 0.4796], ["O", "8i", 0.0247, 0.1365, 0.6826], ["O", "8i", 0.0477, 0.1851, 0.1979], ["O", "8i", 0.0612, 0.6476, 0.9697], ["O", "8i", 0.068, 0.3487, 0.539], ["O", "8i", 0.1899, 0.7737, 0.4965], ["H", "8i", 0.02, 0.708, 0.045], ["H", "8i", 0.136, 0.664, 0.021]]}}, "notes_on_the_results": {"notes": ["DFT reaches this structure both by itself and after a learned potential has taken the relaxation's first steps. No distortion of lower symmetry was looked for, except any that an order of spins or orbitals brings, so the crystal may be unstable against one.", "The lowest orders that were compared lie within 1 meV per magnetic atom of each other, so in this method the crystal would order only below about 10 K, if at all, unless other pairs of spins couple more strongly.", "The crystal's relaxation moved far from the starting structure.", "Through its 8 O, Na shares corners with 8 Re. Through its 8 O, Gd shares corners with 4 Re. Through its 4 O, Re shares corners with 2 Na and 1 Gd.", "The formation energy is relative to bcc Na, ferromagnetic hcp Gd, hcp Re, O₂ molecules and H₂ molecules.", "The relaxed crystal is itself among the listed phases, one from the Materials Project, and the Materials Project or the COD lists a sample in its space group.", "The magnetic order is undecided, since the lowest states are too close to rank with confidence.", "The band gap is indirect, from M to a point near k = (0, 0, 0.43). Both edges of the gap belong to the majority spin. The least direct gap within one spin lies at a point near k = (0.28, 0.28, 0.46). Here k is in the reciprocal axes of the conventional cell."]}, "run_times": {"relaxation_and_ground_state": ["The learned potential PET-OMat, first guess at the structure, which DFT may not use (68 atoms): 17 s on 4 vCPUs (Intel Xeon).", "r²SCAN single point, 8 runs (spin-polarised): from 16 s (68 atoms, 8 k-points, light settings) to 82 s (68 atoms, 63 k-points) on 16 vCPUs (AMD EPYC), summing to 4.7 min.", "r²SCAN relaxation, 2 runs (68 atoms, spin-polarised, 8 steps): 55 s (8 k-points) and 59 s (12 k-points) on 16 vCPUs (AMD EPYC).", "r²SCAN single point with band energies, 4 runs (68 atoms, spin-polarised): from 42 s (8 k-points, bands at 17 k-points) to 2.7 min (63 k-points, bands at 35 k-points) on 16 vCPUs (AMD EPYC), summing to 6.8 min.", "r²SCAN+SOC single point with band energies (68 atoms, 8 k-points, bands at 17 k-points): 2.0 min on 16 vCPUs (AMD EPYC).", "Together these used 4.1 vCPU-hours."]}}